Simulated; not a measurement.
{"capacitor": "A film of polar (Pca2₁) HfO₂ (001), 6 cation planes thick, at the polar bulk's lattice, between W(110) electrodes", "model": "It's a periodic stack at 0 K, which starts as one domain with abrupt, coherent interfaces, though the search may move their outermost anions. One slab of the electrode joins the film's top to the next image's bottom, which shorts the capacitor. The cell's area is 78.5 Å², each plane has 6 of the film's cations, and the electrodes are strained onto it. Unless a change is named, the film starts stoichiometric, with each face ending in half of a plane of O, one for each outermost cation. Polarisation is counted from the cubic fluorite's, with every O kept between its two planes of cations.", "method": "Plane-wave PAW DFT in VASP 6.6.1 at 520 eV, with 2 irreducible k-points, Gaussian smearing of 0.15 eV and no spin. For each face the learned potential PET-MAD proposed structures, from a basin-hopping search of the registry and the outermost atoms' places, at one orientation of the electrode. Where it found several low ones, they were ranked by three DFT steps each, in a film of 6 cation planes whose middle was held as in the bulk. The whole stack's atoms and its third cell vector were then relaxed in r²SCAN+rVV10, with PET-MAD proposing the steps. Every other method is a single point on that structure. A barrier is the distance from the Fermi level to the film's band edge, extrapolated to its outermost cations along the straight line of the electrostatic potential at its middle's atoms, whose slope is the field. In a polar (001) fluorite that line is fitted with a tail from each face, which falls to 31% a plane, so its field is the one that the middle would have without the faces' distortions. r²SCAN+rVV10's edges are those of a crystal that repeats the film's middle, on a Γ-centred mesh and without spin–orbit coupling. Each other method's edges are those, moved by its difference from r²SCAN+rVV10 in the bulk. r²SCAN+rVV10, PBEsol, LDA and RPBE, whose gaps are too small, are each self-consistent in the whole stack. The values with HSE06's edges keep r²SCAN+rVV10's potential and Fermi level in the stack. The polarisation is the Berry phase of the crystal that repeats the middle, and the displacement field adds the electrons' response to the film's field, by PBEsol's optical permittivity. A layer's offset is null where it lacks a fifth or more of the bulk's anions. A contact is a pair within 1.2 times the sum of its covalent radii, and isn't a bond where anions lie between two metals.", "known_errors": "These ideal interfaces miss our marks against measured ones, which are rough, oxidised and full of defects. Our 52 barriers with HSE06's edges are a mean of 0.6 eV (28%) off, counting three that we couldn't calculate as wholly wrong, and their changes between electrodes 0.47 eV (94%), with 71% of signs right. In GaN the Fermi level always came out too near the valence band, by up to 1.2 eV. In our own tests, HSE06 in the whole stack differed from its edges alone by a mean of 0.15 eV, and by up to 0.7 (25%). An electrode twice as thick moved two stacks' barriers by up to 0.07 eV (3%), and Quantum ESPRESSO matched VASP's PBEsol barriers to a mean of 0.01 eV (under 1%). The barriers' changes on switching also miss our mark. Eight are a mean of 0.7 eV (130%) from measured ones, which is worse than guessing no change. SrRuO₃'s screening length on BaTiO₃ is 2.1 and 3.4 times two measured ones. An electrode twice as thick moved two stacks' changes by 0.05 eV (14 and 10%). Faces of nearly the same energy can have very different barriers, and the search can miss a lower one. Between HfO₂, Hf₀.₅Zr₀.₅O₂ and ZrO₂ on one electrode, beyond the usual shift between those films, 30% of the barriers differed by over 0.25 eV (14% of their mean), and the worst by 2.5 eV, which can reverse the change on switching. So such a difference may come from the face that was found, and not from the film or electrode.", "numerical_checks": "The relaxation took 6 DFT points, and left a largest force of 0.030 eV/Å. A single point with spin ended with no moment over 0.05 µB.", "doubts": ["Some of these results are doubtful; see the notes after them."], "the_film's_bulk": {"lattice": "stress-free", "atoms_in_its_cell": 12, "that_cell's_r²SCAN+rVV10_edges_A": [5.221, 5.012, 5.035], "angles_deg": [90.0, 90.0, 90.0], "gaps_eV": {"r²SCAN+rVV10": 4.95, "PBEsol": 4.36, "LDA": 4.28, "RPBE": 4.54, "TASK": 5.82, "HSE06": 6.12}, "the_polar_phase's_r²SCAN+rVV10_polarisation_across_the_film_uC_per_cm2": 54.8, "its_PBEsol_optical_permittivity": 5.0}, "the_electrodes": {"crystal": "bcc W", "face": "W(110)", "r²SCAN+rVV10_bulk_a_b_c_A": [3.153, 3.153, 3.153], "principal_strains_to_fit_the_film_percent": [1.7, -0.1], "atomic_planes": 5, "atoms_in_its_first_plane": {"W": 11}}, "polarised_upwards": {"outcome": "It stays polar, with 107% of the bulk's polarisation across its middle.", "between_the_outermost_cation_planes_A": 12.5, "r²SCAN+rVV10_in_the_middle": {"upward_polarisation_of_its_structure_at_no_field_uC_per_cm2": 58.8, "strain_across_the_film_percent": -0.5}, "r²SCAN+rVV10_cation_planes_from_the_bottom": {"height_A": [0.0, 2.49, 5.01, 7.52, 10.02, 12.5], "cations'_offset_above_their_layer's_anions_A": [null, 0.3, 0.31, 0.32, 0.32, null], "that_offset_in_the_bulk_A": [0.29, 0.29, 0.29, 0.29, 0.29, 0.29], "states_at_the_Fermi_level_per_eV_and_cation": [0.1, 0.0054, 0.00032, 0.0007, 0.0091, 0.26], "cations'_mean_Bader_charge_e": [2.44, 2.65, 2.66, 2.66, 2.65, 2.28]}, "r²SCAN+rVV10_interfaces": {"bottom": {"outermost_cations_to_the_electrode's_first_plane_A": 2.8, "that_plane's_buckling_A": 0.24, "outermost_non-metals'_heights_beyond_those_cations_A": {"O": [1.13, 1.2, 1.21, 1.36, 1.37, 1.48]}, "contacts_from_the_film_to_the_electrode": [{"pair": "O–W", "per_nm2": 19.1, "shortest_and_mean_A": [2.06, 2.18]}, {"pair": "Hf–W", "per_nm2": 28.0, "shortest_and_mean_A": [2.93, 3.44]}], "Bader_charge_of_the_electrode's_nearer_half_e_per_nm2": 3.28, "outermost_non-metals'_mean_Bader_charges_e": {"O": -1.25}, "search": "PET-MAD relaxed 192 structures, and DFT tried 4. In J/m² over the chosen one they had 0.00, 0.03, 0.07, 0.11 in r²SCAN+rVV10, roughly, and 0.00, 0.03, 0.05, 0.09 on PET-MAD."}, "top": {"outermost_cations_to_the_electrode's_first_plane_A": 2.55, "that_plane's_buckling_A": 0.37, "outermost_non-metals'_heights_beyond_those_cations_A": {"O": [0.27, 0.31, 0.42, 0.46, 0.5, 0.86]}, "contacts_from_the_film_to_the_electrode": [{"pair": "O–W", "per_nm2": 8.9, "shortest_and_mean_A": [2.02, 2.11]}, {"pair": "Hf–W", "per_nm2": 30.6, "shortest_and_mean_A": [2.81, 3.27]}], "Bader_charge_of_the_electrode's_nearer_half_e_per_nm2": -0.15, "outermost_non-metals'_mean_Bader_charges_e": {"O": -1.26}, "search": "PET-MAD relaxed 192 structures, and DFT tried 4. In J/m² over the chosen one they had 0.00, 0.09, 0.09, 0.14 in r²SCAN+rVV10, roughly, and 0.00, 0.10, 0.14, 0.21 on PET-MAD."}}, "r²SCAN+rVV10_structure": {"formula": "O72Hf36W55", "cell_A": [[5.221, 0.0, 0.0], [0.0, 15.035, 0.0], [-1.275, 4.067, 26.68]], "only_these_atoms_are_printed": "those from 0.7 Å inside the outermost cations' planes to 3.7 Å outside", "atoms_x_y_z_A": "W 0.62 14.54 -2.92; W 3.38 13.05 -2.91; W 2.10 6.25 -2.89; W 3.85 10.50 -2.85; W 4.91 4.95 -2.84; W 1.50 9.16 -2.75; W 2.44 3.43 -2.75; W 0.96 11.77 -2.74; W 2.96 0.75 -2.73; W 0.01 2.05 -2.71; W 4.37 7.57 -2.68; O 1.33 4.88 -1.48; O 3.31 9.11 -1.37; O 4.13 3.65 -1.36; O 0.67 13.36 -1.21; O 3.24 14.22 -1.20; O 0.57 8.30 -1.13; Hf 4.99 14.92 -0.05; Hf 2.39 7.61 -0.04; Hf 2.37 12.64 -0.02; Hf 5.01 9.98 -0.01; Hf 2.51 2.52 0.03; Hf 5.05 4.98 0.09; O 0.74 1.60 0.58; O 3.33 5.95 0.66; O 3.33 10.97 0.68; Hf 2.76 0.09 12.46; Hf 0.03 12.52 12.48; Hf 0.16 2.63 12.49; Hf 2.68 9.93 12.49; Hf 0.10 7.67 12.52; Hf 2.80 4.78 12.55; O 2.10 1.98 12.77; O 4.72 0.74 12.81; O 0.80 10.69 12.92; O 3.35 11.78 12.96; O 4.12 6.18 13.00; O 1.50 6.29 13.36; W 2.13 2.22 14.88; W 4.89 0.73 14.90; W 0.75 10.35 14.94; W 3.21 11.78 14.98; W 1.34 7.66 15.06; W 4.06 6.29 15.06; W 1.54 4.91 15.07; W 4.44 3.55 15.07; W 3.66 9.01 15.10; W 2.60 14.46 15.21; W 0.29 13.12 15.25"}}, "notes_on_the_results": {"doubts": ["The film is too thin to have a bulk-like middle, so no barrier or field is given, and its polarisation is rough."]}, "run_times": ["r²SCAN+rVV10 relaxation of the film's bulk crystal in VASP (12 atoms): 678 s on 32 vCPUs (AMD EPYC).", "r²SCAN+rVV10, PBEsol, LDA, RPBE, TASK band edges of the film's bulk crystal in VASP (12 atoms): 100 s on 32 vCPUs (AMD EPYC).", "HSE06 band edges of the film's bulk crystal in VASP (12 atoms): 1,671 s on 32 vCPUs (AMD EPYC).", "r²SCAN+rVV10 Berry phases and PBEsol optical permittivity of the film's bulk crystal in VASP (12 atoms): 1,045 s on 32 vCPUs (AMD EPYC).", "r²SCAN+rVV10 relaxation of an electrode's bulk crystal in VASP (2 atoms): 181 s on 16 vCPUs (AMD EPYC).", "search for an interface's structure with the learned potential PET-MAD, 2 runs (127 atoms): 709 to 821 s each on 32 vCPUs (AMD EPYC).", "first relaxation of a capacitor with the learned potential PET-MAD, 7 runs (163 atoms): 16 to 66 s each on 8 vCPUs (AMD EPYC, Intel Xeon).", "r²SCAN+rVV10 relaxation of a capacitor in VASP, with steps from PET-MAD, 8 runs (163 atoms): 1,490 to 3,079 s each on 32 vCPUs (AMD EPYC, Intel Xeon).", "r²SCAN+rVV10 single point of a capacitor in VASP, with Bader charges by critic2 (163 atoms): 692 s on 32 vCPUs (AMD EPYC).", "PBEsol, LDA, RPBE single points of a capacitor in VASP (163 atoms): 1,076 s on 32 vCPUs (AMD EPYC).", "PBEsol single point of a capacitor in VASP (163 atoms): 893 s on 32 vCPUs (AMD EPYC).", "r²SCAN+rVV10 single point of a capacitor with spin in VASP (163 atoms): 1,141 s on 32 vCPUs (AMD EPYC).", "TASK single point of a capacitor in VASP (163 atoms): 502 s on 32 vCPUs (Intel Xeon).", "r²SCAN+rVV10 band edges and Berry phase of a crystal that repeats the film's middle in VASP (12 atoms): 125 s on 32 vCPUs (AMD EPYC)."]}